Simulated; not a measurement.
{"formula": "MgMn2O4", "space_group": "I4_1/a", "property": "altermagnetism and spin splitting", "method": {"name": "r²SCAN+U (U = 1.7 eV on Mn)", "program": "dft", "known_error": "Its classing of a given order agreed with a second analysis for all 137 antiferromagnets in our tests, and r²SCAN overstated the largest splitting by 40% in the one metal that we set against photoemission (Yang et al., arXiv:2405.12575)."}, "notes": ["These values belong to the calculated collinear order, which may well not be the real one, and another order would have others.", "In the calculated order, spins are opposed in all of the Mn–Mn pairs at 2.96 Å and in none at 3.05 Å. The real crystal's pattern can be another.", "The remaining notes are on the crystal's structure and ground state.", "In our tests on oxides, the gap in r²SCAN with a U missed measured ones by 0.5 eV on average, and was about as often too wide as too narrow.", "r²SCAN+U can choose the wrong magnetic order, or give one to a crystal that really has none."], "caution": "The crystal's structure or ground state is in some doubt; see the notes after the results.", "values": {"is_altermagnet": true, "largest_spin_moment_within_a_sphere_μB": 3.33, "wave_type": "d", "mean_splitting_in_the_top_1_eV_of_filled_states_eV": 0.175, "mean_splitting_in_the_bottom_1_eV_of_empty_states_eV": 0.11, "largest_splitting_in_those_filled_states_eV": 0.535, "is_clearly_below_other_sorts_of_order": null, "best_other_order_less_best_altermagnet_meV_per_magnetic_atom": 0.7}, "structure": {"origin_choice": 2, "cell": {"a": 6.098, "c": 8.138}, "sites": [["Mg", "4a", 0, 0.25, 0.125], ["Mn", "8d", 0, 0, 0.5], ["O", "16f", 0.0294, 0.0146, 0.7343]], "relaxed_in": "r²SCAN+U (U = 1.7 eV on Mn)", "starting_structure": "a calculated one from the Materials Project"}, "ground_state": {"method": "r²SCAN+U", "program": "dft", "energy_above_hull_meV_per_atom": 18, "magnetic_order": "antiferromagnetic"}, "notes_on_the_results": {"notes": ["It is an altermagnet, of d-wave type. No translation or inversion takes one spin's atoms to the other's, but a fourfold screw rotation does. So the two spins' bands are split, with a sign that changes across two surfaces through Γ. Of the orders that were searched, the best that isn't an altermagnet lies 0.7 meV per Mn higher. That compares the best order of each sort on the structure and k-points of the search's rougher runs, and so leaves out what each gains by relaxing. An order that alternates from cell to cell is no altermagnet. For each of the 3 distinct ways to double the cell, the one that is most like this order was also run, with no atom moved from this order's own relaxed structure. The lowest of those, which alternates across the (101) planes, lies 7.1 meV per Mn higher. The energy that is given for the best other order counts the lowest of the doubled cells too.", "The splittings leave out spin–orbit coupling, and are between each band and the same band of the other spin at its k-point. A mean splitting is over a mesh of 1,009 k-points that is skewed to keep off the planes where symmetry allows no splitting. The largest splitting found in the top 1 eV of the filled states is 0.54 eV, between −0.94 and −0.41 eV from the valence top, at a point near k = (0.42, 0.57, 0). Bands are paired in order of energy, which understates a splitting where they cross. Here k is in the reciprocal axes of the conventional cell.", "The remaining notes are on the crystal's structure and ground state.", "The crystal lies 18 meV per atom above another structure of this formula, a measured one (COD 1528844) in space group I4_1/amd.", "In rougher runs, whose k-points may differ, another magnetic order lies only 0.8 meV per Mn below the one that is given, and has a gap in r²SCAN+U that is about 0.4 eV wider."]}, "run_times": {"this_property": ["r²SCAN+U single point with band energies (14 atoms, 288 k-points, bands at 504 k-points, spin-polarised): 40 s on 16 vCPUs (AMD EPYC).", "r²SCAN+U single point (14 atoms, 128 k-points, spin-polarised): 17 s on 4 vCPUs (AMD EPYC).", "r²SCAN+U single point, 3 runs (28 atoms, 64 k-points, spin-polarised): 16 to 32 s each on 16 vCPUs (AMD EPYC), summing to 72 s.", "Together these used 31 vCPU-minutes."]}}